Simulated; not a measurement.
{"property": "migration barrier of a dopant or an impurity", "host": "GaN", "host_structure": "wurtzite", "guest": "Ag", "defect": "interstitial Ag", "charge": 1, "unpaired_electrons": 0, "choice_of_charge": "A rough first look in r²SCAN tried the charges +2, +1 and 0, and set aside 0, for which it had no lowest form that held its carriers. This one was taken as the lowest of the rest over part of the gap. It needn't be the stable one at a given Fermi level.", "definition": "The highest point of the lowest path that was found on which the guest can travel without end in at least one direction, counted from the defect's lowest form (a form is a relaxed local minimum), at a fixed charge and spin. As for diffusion in equilibrium, the path needn't pass through that form, though a guest that starts there has to get out of it first. The guest may take a host atom's site while that atom stays beside it (within 3.3 Å for the lowest form, unless the path has a lower one, and about 4.7 Å on the way, or 0.3 Å more in the larger cell). It leaves out the energy to form the defect, and any trapping at others.", "method": "Plane-wave PAW DFT in our DFT code, on the host's r²SCAN lattice, with the supercell fixed and all atoms free. Forms were relaxed from many starts and joined by climbing-image elastic bands, in r²SCAN at 420 eV, in 96 sites with one mean-value k-point. The search then went on from its low forms and hops in 300 sites with one mean-value k-point. In all it took 87 relaxations and 65 bands in r²SCAN. r²SCAN's barrier is from single points on the deciding structures, at 520 eV with 2×2×2 k-points. HSE06's adds to each of those the change from r²SCAN to HSE06 in the 96-site cell, where both relaxed the forms and the bands. HSE06 had no search of its own. The barrier has no spin polarisation. Single points at 420 eV, with the searches' k-points, then tested the lowest form and the highest saddle against r²SCAN's triplet and, if that lay under 2.5 eV above, against a start with opposite spins. Warnings about magnetism can come from those. A charged cell has a uniform background, and no correction, which would nearly cancel in a barrier. There is no zero-point, thermal, spin–orbit or added dispersion term.", "known_errors": "Against measured barriers of interstitials, r²SCAN missed 13 in covalent semiconductors, mostly silicon, by 0.11 eV on average (at worst 0.75 too low); 5 of H, Li and He in TiO₂, SnO₂ and In₂O₃ by 0.42 eV on average (at worst 1.15 too low); and 10 loosely measured ones, most in nitrides, by 0.43 eV on average (at worst 1.15 too low). HSE06 did about as well. None was of a halogen or in HfO₂, ZrO₂ or Al₂O₃, and a measured barrier can include trapping or be along a harder direction. The search can miss a lower form or path. A second one, with other random starts and twice the effort, moved 3 of 97 barriers by over 0.1 eV. VASP, on the same structures, came within 0.02 eV of 18 r²SCAN barriers of closed-shell defects in hosts with a gap, on average, and 0.11 at worst.", "migration_barrier_eV": {"r2SCAN": 0.31, "HSE06": 0.34}, "r2SCAN_barrier_is_for_travel": "within the (0 0 1) plane", "directions": {"about": "These are r²SCAN's as relaxed, and those by extent count from form A. Directions and planes are in the conventional cell, and stand for their equivalents, which together may span more dimensions than one path does. All but the lowest had a lighter search, and so are upper bounds.", "r2SCAN_barriers_by_extent_of_travel_eV": {"within the (0 0 1) plane": 0.31, "in all three dimensions": 0.97}}, "path": {"about": "Structures and energies here are r²SCAN's as relaxed, before the final single points, and energies count from form A. A letter stands for all of a form's copies by symmetry, and a hop may be taken either way. Up to five of the lowest forms are listed, with those on the path. Other atoms than those named may lie well off their sites.", "forms": {"A": {"r2SCAN_energy_eV": 0.0, "is": "Ag between the sites. Nearest to the guest are 1 N at 2.07 Å, 1 Ga at 2.29 Å, 4 N at 2.38 to 2.55 Å and 4 Ga at 2.54 to 2.57 Å."}, "B": {"r2SCAN_energy_eV": 0.26, "is": "Ag between the sites. Nearest to the guest are 3 N at 2.17 to 2.18 Å, 6 Ga at 2.35 to 2.52 Å and at least 3 N at 2.58 Å."}, "C": {"r2SCAN_energy_eV": 0.3, "is": "Ag between the sites. Nearest to the guest are 2 N at 2.00 to 2.07 Å, 3 Ga at 2.27 to 2.48 Å and 1 N at 2.38 Å."}, "D": {"r2SCAN_energy_eV": 0.71, "is": "Ag between the sites. Nearest to the guest are 2 N at 2.01 to 2.03 Å and 2 Ga at 2.26 to 2.35 Å."}}, "hops": [{"hop": 1, "between": ["A", "B"], "largest_moves": "Ga by 0.9 Å and Ag by 0.8 Å", "r2SCAN_energies_along_it_eV": [0.0, 0.08, 0.23, 0.31, 0.27], "is_the_highest": true}, {"hop": 2, "between": ["A", "A"], "largest_moves": "Ag by 1.9 Å", "r2SCAN_energies_along_it_eV": [0.0, 0.14, 0.24, 0.14, 0.0]}], "a_sequence_of_hops_that_repeats": [1, 1, 2], "at_the_highest_saddle": "Nearest to the guest are 3 N at 2.11 to 2.24 Å, 5 Ga at 2.31 to 2.51 Å and 2 N at 2.53 Å."}, "r2SCAN_as_relaxed_by_sites_in_the_supercell_eV": {"96": 0.49, "300": 0.31, "96, for the larger cell's form and saddle": 0.49}, "structures": {"about": "The cells are the host's r²SCAN ones. The atoms are those within 4.5 Å of the guest, in Å from it, as r²SCAN relaxed them. The saddle needn't lie beside the lowest form.", "space_group": "P6_3mc (186)", "conventional_cell_ang": [[3.183, 0.0, 0.0], [-1.591, 2.757, 0.0], [0.0, 0.0, 5.183]], "supercell_ang": [[0.0, 0.0, 15.55], [15.915, 0.0, 0.0], [-7.957, 13.783, 0.0]], "lowest_form": ["Ag 0.00 0.00 0.00", "N 0.98 -0.56 1.73", "Ga 1.06 -0.61 -1.93", "N -0.71 -1.51 -1.70", "N 0.96 1.37 -1.70", "Ga -0.69 -1.56 1.87", "Ga 1.01 1.38 1.87", "N -2.25 -0.56 1.06", "N -0.64 2.23 1.06", "Ga -2.32 -0.56 -0.95", "Ga -0.68 2.29 -0.95", "N -2.25 1.30 -1.57", "Ga -2.25 1.30 1.71", "Ga 2.59 -1.50 1.76", "Ga -0.64 -3.30 -0.91", "Ga 2.54 2.21 -0.91", "N 2.66 -1.54 -1.69", "N -0.65 -3.31 1.05", "N 2.54 2.22 1.05", "Ga -0.77 -1.53 -3.65", "Ga 0.94 1.43 -3.65", "N -0.71 -1.51 3.78", "N 0.95 1.37 3.78", "N 0.97 -0.56 -4.05", "Ga 2.55 -3.32 -0.91", "Ga 4.15 -0.54 -0.91", "N 2.54 -3.30 1.03", "N 4.13 -0.55 1.03", "Ga 0.96 -0.55 4.21", "Ga -2.26 1.30 -3.53", "N -3.87 -1.48 -1.57", "N -0.65 4.09 -1.57", "Ga -3.85 -1.47 1.69", "Ga -0.65 4.07 1.69", "N -2.24 1.29 3.66"], "highest_saddle": ["Ag 0.00 0.00 0.00", "N 1.54 0.89 1.14", "N -1.83 0.87 0.95", "N -0.16 -2.02 0.95", "Ga 1.58 0.91 -1.41", "Ga -1.89 0.89 -1.16", "Ga -0.17 -2.08 -1.16", "Ga -0.14 1.87 1.67", "Ga 1.55 -1.06 1.67", "N -0.17 1.79 -1.77", "N 1.47 -1.04 -1.77", "Ga -1.82 -1.05 1.61", "N -1.77 -1.02 -1.73", "N -0.15 3.62 0.90", "N 3.06 -1.94 0.90", "Ga -0.15 3.61 -1.06", "Ga 3.05 -1.93 -1.06", "Ga 3.12 1.80 1.58", "N -3.36 -1.94 0.90", "N -0.16 1.77 3.58", "N 1.45 -1.02 3.58", "Ga -3.35 -1.94 -1.06", "N 3.14 1.81 -1.76", "N -1.75 -1.01 3.53", "Ga -0.17 1.77 -3.73", "Ga 1.45 -1.04 -3.73", "Ga -3.39 1.78 1.57", "Ga -0.15 -3.83 1.57", "Ga -1.75 -1.01 -3.68", "N -3.41 1.80 -1.74", "N -0.15 -3.85 -1.74", "Ga 1.47 0.85 4.14"]}, "warnings_in_any_run_including_those_set_aside": {"cutoff_below_recommended": "The cutoff of 420 eV is below the recommended 500 eV.", "lost_moment": "An atom or the cell lost its initial magnetic moment.", "neb_end_point": "The last end point is at least 0.443 eV higher than another geometry on the same side of the energy maximum, so the barrier from this end point is underestimated."}, "run_times": ["a first look at one charge, with several r²SCAN relaxations side by side, in our DFT code (97 atoms): 343 s on 16 vCPUs (AMD EPYC).", "a stretch of the search, which is many r²SCAN relaxations and elastic bands, in our DFT code, 4 runs (97 to 301 atoms): 837 to 6,406 s each on 16 vCPUs (AMD EPYC).", "r²SCAN single point, in our DFT code, 2 runs (97 atoms): 23 to 26 s each on 16 vCPUs (AMD EPYC).", "r²SCAN single point, at the higher cutoff and on the finer mesh, in our DFT code, 4 runs (301 atoms): 402 to 610 s each on 16 vCPUs (AMD EPYC).", "relaxations in r²SCAN and then in HSE06, in our DFT code (97 atoms): 103 s on 16 vCPUs (AMD EPYC).", "elastic bands in r²SCAN and then in HSE06, with their ends' relaxations, in our DFT code, 3 runs (97 atoms): 312 to 478 s each on 16 vCPUs (AMD EPYC).", "HSE06 single point, in our DFT code (97 atoms): 82 s on 16 vCPUs (AMD EPYC).", "r²SCAN single points that test a closed shell against spin-polarised states, in our DFT code, 3 runs (97 to 301 atoms): 52 to 617 s each on 16 vCPUs (AMD EPYC)."]}